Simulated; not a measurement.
{"formula": "LaMgTl", "space_group": "P-62m", "property": "optical response and colour of a metal", "method": {"name": "r²SCAN", "program": "dft", "known_error": "In our tests on 21 metals, its reflectance near 633 nm missed the measured one by 4 percentage points in the median, but by 19 to 28 in copper, TiN and AuAl₂, and in an earlier test by 38 in VN."}, "notes": ["The spectrum is that of independent particles, without local fields or spin–orbit coupling. The free electrons' damping isn't calculated, but taken as 0.1 eV. The transitions between bands are smeared by 0.1 eV, and their lifetimes, which would smooth peaks and dips, are left out.", "A reflectance is a flat surface's at normal incidence, and the colour is that of its mirror reflection in daylight. They and ε are means over polarisations. The film is free-standing and has that mean ε, and the sunlight is AM1.5G. The sphere is far smaller than the wavelength, and a value for a range is a mean over photon energy.", "r²SCAN misplaces the f levels of La, so the transitions from or to them are unreliable."], "caution": "Some of these results are doubtful; see the notes after them.", "values": {"unscreened_plasma_energy_of_free_electrons_eV": null, "polarisation_of_plasmon_and_onset": "none, as they are those of the mean ε", "lowest_plasmon_eV": null, "interband_onset_eV": null, "reflectance_percent": {"450 nm": 58, "550 nm": 63, "633 nm": 63, "650 nm": 63}, "permittivity_at_633_nm": {"ε1": -5.4, "ε2": 30}, "interband_ε2": {"0.5 eV": 25, "0.75 eV": 39, "1 eV": 37, "1.25 eV": 38, "1.5 eV": 34, "2 eV": 29, "3 eV": 9.6, "5 eV": 6.3}, "plasmonic_quality_−ε1/ε2_at_633_nm": 0.18, "colour_CIELAB": {"L*": 83, "a*": -1, "b*": 4, "C*": 5}, "sunlight_absorbed_by_an_opaque_piece_percent": 40, "daylight_through_a_10_nm_film_percent": 19, "width_of_hyperbolic_range_eV": 0.0, "absorption_of_a_small_sphere_in_water_um2_per_um3": {"400 to 700 nm": 17, "700 to 1350 nm": 3.3}, "mean_interband_ε2_from_800_to_2500_nm": 36}, "structure": {"cell": {"a": 7.854, "c": 4.826}, "sites": [["La", "3f", 0.4251, 0, 0], ["Mg", "3g", 0.7587, 0, 0.5], ["Tl", "1a", 0, 0, 0], ["Tl", "2d", "1/3", "2/3", 0.5]], "relaxed_in": "r²SCAN", "starting_structure": "a measured one from the Crystallography Open Database"}, "ground_state": {"method": "r²SCAN", "program": "dft", "energy_above_hull_meV_per_atom": 0, "magnetic_order": "none"}, "notes_on_the_results": {"notes": ["In this method it is a semimetal, whose few free carriers depend on how the Fermi level is smeared. Their plasma energy comes out about 0.8 eV (0.6 across c and 1.1 along c), which is too rough to count as a value, and the plasmon gets none either.", "Up to 8 eV, the mean ε₂ of the transitions between bands has local peaks of 41 at 0.9 eV and 9.8 at 4.4 eV. It is already over 1 at 0.3 eV, the lowest energy that is looked at, so no onset is given.", "At 633 nm, depending on the polarisation, it reflects 64% across c and 61% along c, a contrast of 4 points by the unrounded values.", "Between 0.5 and 5 eV, a small sphere of it in water absorbs with its most prominent peak at 3.44 eV, where its cross-section for each volume is 46 μm² per μm³ and ε is −2.5 + 7.9i for the polarisation that absorbs most. By 5 eV that cross-section has risen further, to 88. The sphere's plasmon needs ε₁ near −3.5 and a small ε₂.", "From 4.03 eV to 4.43 eV, ε₁ is negative for one polarisation and positive for another, and that is the widest of several such stretches. But to count as hyperbolic it has to be larger in size than ε₂ in both, and no such range is 0.05 eV wide. Within that stretch it comes nearest at 4.24 eV, where ε is −2.1 + 7.7i across c and 2.1 + 9.2i along c.", "The remaining notes are on the crystal's structure and ground state.", "Learned potentials relaxed some other structures of this formula and put them higher, and DFT didn't calculate them, so one may still be lower.", "The ground state's bands, in r²SCAN, touch or overlap only slightly, and that functional can close a real gap.", "Spin–orbit coupling takes the ground state's density of states at the Fermi level from 0.08 to 0.11 per eV per atom."]}, "run_times": {"this_property": ["r²SCAN single point with independent-particle optics (9 atoms, 324 k-points, 107 empty bands): 66 min on 4 vCPUs (AMD EPYC)."]}}